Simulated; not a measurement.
{"formula": "TiRh2Al8", "space_group": "Immm", "property": "relaxed structure and formation energy", "method": {"name": "r²SCAN", "program": "dft", "known_error": "On alloys and other crystals with few anions or none in our tests, it missed measured formation enthalpies by 0.05 eV per atom and volumes by 1.5% on average. Its competing phases and elements may have used any of our builds. Put on one zero, their energies agreed within 0.13 meV per atom in nine of ten, but about one magnetic run in fifty ended in another state."}, "notes": ["A learned potential took the relaxation's first steps, and DFT finished it. No distortion of lower symmetry was looked for, except any that an order of spins or orbitals brings, so the crystal may be unstable against one.", "The hull is built from a list of measured and predicted phases of these elements, in the same method. Most of those were relaxed by a learned potential and then loosely by DFT, which in a few left the potential's cell as it was.", "In our tests the cohesive energies of 22 transition metals missed by 0.4 eV per atom on average, and a compound carries its elements' errors in proportion.", "The states at the Fermi level are averaged over about 0.1 eV.", "A label such as Al1 counts that element's sites, in the structure's order.", "The formation energy is relative to ω-Ti (lower in r²SCAN than its usual form), fcc Rh and fcc Al.", "Our list of phases has no other structure of this formula, so none was compared."], "structure": {"cell": {"a": 3.914, "b": 7.52, "c": 11.434}, "sites": [["Ti", "2a", 0, 0, 0], ["Rh", "4i", 0, 0, 0.3], ["Al", "4h", 0, 0.1932, 0.5], ["Al", "4j", 0.5, 0, 0.1571], ["Al", "8l", 0, 0.2749, 0.1595]], "relaxed_in": "r²SCAN", "before_relaxation": {"source": "a calculated one from the Alexandria database", "space_group": "Immm", "cell": {"a": 3.93, "b": 7.559, "c": 11.545}, "sites": [["Ti", "2a", 0, 0, 0], ["Rh", "4i", 0, 0, 0.2999], ["Al", "4h", 0, 0.1926, 0.5], ["Al", "4j", 0.5, 0, 0.1563], ["Al", "8l", 0, 0.2756, 0.159]]}}, "values": {"formation_energy_eV_per_atom": -0.631, "energy_above_hull_meV_per_atom": 36, "cohesive_energy_eV_per_atom": 4.66, "band_gap_eV": 0.0, "states_at_fermi_level_per_eV_per_atom": 0.28, "unenhanced_sommerfeld_coefficient_mJ_per_K2_per_mol_of_atoms": 0.67, "density_g_per_cm3": 4.63, "volume_Å3_per_atom": 15.3, "magnetic_order": "none", "dimensions_of_bonding": 3, "is_polar": false, "nearest_neighbours_Å": {"Rh–Al": 2.55, "Ti–Al": 2.66, "Al–Al": 2.69}, "neighbours": {"Ti": "12 Al (4 at 2.66, 4 at 2.76 and 4 at 3.03 Å)", "Rh": "10 Al at 2.55 to 2.71 Å", "Al1": "7 Al (4 at 2.69, 1 at 2.91 and 2 at 2.92 Å), 2 Rh at 2.71 Å and 2 Ti at 3.03 Å", "Al2": "2 Rh at 2.55 Å, 2 Ti at 2.66 Å and 8 Al (2 at 2.69, 4 at 2.85 and 2 at 2.92 Å) [cuboctahedron]", "Al3": "3 Rh (1 at 2.62 and 2 at 2.63 Å), 7 Al (3 at 2.69, 2 at 2.85 and 2 at 2.87 Å) and 1 Ti at 2.76 Å"}, "shortest_distances_of_other_pairs_Å": {"Ti–Rh": 3.43, "Ti–Ti": 3.91, "Rh–Rh": 3.91}, "lowest_mixture_of_other_formulas": [{"formula": "Rh2Al5", "space_group": "P6_3/mmc", "share_of_atoms": 0.636, "formation_energy_eV_per_atom": -0.797, "structure_is_from": "the Materials Project"}, {"formula": "TiAl3", "space_group": "I4/mmm", "share_of_atoms": 0.364, "formation_energy_eV_per_atom": -0.44}], "energy_above_that_mixture_meV_per_atom": 36}, "notes_on_the_results": {"notes": ["No lower state came from starting with parallel or opposed spins."]}, "run_times": {"relaxation_and_ground_state": ["The learned potential PET-MAD, first guess at the structure, which DFT may not use (11 atoms): 13 s on 4 vCPUs (AMD EPYC).", "r²SCAN single point, 7 runs (11 atoms): from 10 s (48 k-points, spin-polarised) to 22 s (540 k-points) on 4 vCPUs (AMD EPYC), summing to 97 s.", "r²SCAN single point, 3 runs (22 atoms, spin-polarised, light settings): from 10 s (144 k-points) to 14 s (160 k-points) on 16 vCPUs (AMD EPYC), summing to 38 s.", "r²SCAN relaxation (11 atoms, 288 k-points, 7 steps): 11 s on 16 vCPUs (AMD EPYC).", "r²SCAN single point with band energies (11 atoms, 288 k-points, bands at 192 k-points): 8 s on 16 vCPUs (AMD EPYC).", "Together these used 23 vCPU-minutes."]}}